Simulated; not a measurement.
{"formula": "ScPd2Au", "space_group": "P4/mmm", "property": "Bader charges", "method": {"name": "r²SCAN, with Bader's analysis of the density", "program": "our DFT code", "known_error": "In our tests on over 100 crystals, our DFT code's and VASP's mean charges of an element differed by 0.01 e in the median, and by about 0.3 e at most, in perchlorates, where our DFT code's match a calculation with all the electrons."}, "notes": ["A Bader charge is not an oxidation state: in a salt it's usually smaller, and in an alloy it also counts how the atoms share the space.", "Our own script averages the atoms' charges, and gives any maximum of the density on a bond between two like atoms of a non-metal or metalloid to those atoms.", "Electrons between the atoms, as in an electride, count as an atom's unless the density has a maximum there.", "The values leave out spin–orbit coupling."], "values": {"mean_charges_e": {"Sc": 1.69, "Pd": -0.48, "Au": -0.72}, "mean_basin_volumes_Å3": {"Sc": 9.9, "Pd": 17.5, "Au": 19.9}}, "structure": {"cell": {"a": 4.076, "c": 3.907}, "sites": [["Sc", "1a", 0, 0, 0], ["Pd", "2e", 0, 0.5, 0.5], ["Au", "1c", 0.5, 0.5, 0]], "relaxed_in": "r²SCAN", "starting_structure": "a calculated one from the Open Quantum Materials Database"}, "ground_state": {"method": "r²SCAN", "program": "our DFT code", "energy_above_hull_meV_per_atom": 0, "magnetic_order": "none"}, "run_times": {"this_property": ["Our DFT code, r²SCAN single point with Bader charges (4 atoms, 3,168 k-points): 19 s on 4 vCPUs (AMD EPYC)."]}}